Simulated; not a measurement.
{"formula": "MoPt6In", "space_group": "P4/mmm", "property": "relaxed structure and formation energy", "method": {"name": "r²SCAN", "program": "our DFT code", "known_error": "On alloys and other crystals with few anions or none in our tests, it missed measured formation enthalpies by 0.05 eV per atom and volumes by 1.5% on average. Its competing phases and elements may have used any of our builds. Put on one zero, their energies agreed within 0.13 meV per atom in nine of ten, but about one magnetic run in fifty ended in another state."}, "notes": ["A learned potential took the relaxation's first steps, and DFT finished it. No distortion of lower symmetry was looked for, except any that an order of spins or orbitals brings, so the crystal may be unstable against one.", "The values with spin–orbit coupling rest on a further run, with no atom moved and the spins started along c. All the others leave it out. In our tests on six compounds, our DFT code and VASP differed by 0.01 eV per atom on average in the coupling's effect on the formation energy.", "The hull is built from a list of measured and predicted phases of these elements, in the same method. Most of those were relaxed by a learned potential and then loosely by DFT, which in a few left the potential's cell as it was.", "In our tests the cohesive energies of 22 transition metals missed by 0.4 eV per atom on average, and a compound carries its elements' errors in proportion.", "The states at the Fermi level are averaged over about 0.1 eV.", "A label such as Pt1 counts that element's sites, in the structure's order.", "The formation energy is relative to bcc Mo, fcc Pt and tetragonal In.", "Our list of phases has no other structure of this formula, so none was compared.", "r²SCAN can give a metal moments that are too large, or that the real one lacks, and can choose the wrong order."], "caution": "Some of these results are doubtful; see the notes after them.", "structure": {"cell": {"a": 3.971, "c": 7.992}, "sites": [["Mo", "1a", 0, 0, 0], ["Pt", "1c", 0.5, 0.5, 0], ["Pt", "1d", 0.5, 0.5, 0.5], ["Pt", "4i", 0, 0.5, 0.2383], ["In", "1b", 0, 0, 0.5]], "relaxed_in": "r²SCAN", "before_relaxation": {"source": "a calculated one from the Alexandria database", "space_group": "P4/mmm", "cell": {"a": 4, "c": 8.061}, "sites": [["Mo", "1a", 0, 0, 0], ["Pt", "1c", 0.5, 0.5, 0], ["Pt", "1d", 0.5, 0.5, 0.5], ["Pt", "4i", 0, 0.5, 0.2374], ["In", "1b", 0, 0, 0.5]]}}, "values": {"formation_energy_eV_per_atom": -0.357, "energy_above_hull_meV_per_atom": 20, "cohesive_energy_eV_per_atom": 5.62, "band_gap_eV": 0.0, "states_at_fermi_level_per_eV_per_atom": 0.54, "unenhanced_sommerfeld_coefficient_mJ_per_K2_per_mol_of_atoms": 1.28, "density_g_per_cm3": 18.2, "volume_Å3_per_atom": 15.76, "magnetic_order": "ferromagnetic", "kind_of_order_is_decided_in_this_method": false, "net_moment_μB_per_formula_unit": 1.1, "formation_energy_with_spin_orbit_eV_per_atom": -0.334, "band_gap_with_spin_orbit_eV": 0.0, "states_at_fermi_level_with_spin_orbit_per_eV_per_atom": 0.51, "dimensions_of_bonding": 3, "is_polar": false, "nearest_neighbours_Å": {"Mo–Pt": 2.75, "Pt–Pt": 2.75, "Pt–In": 2.81}, "neighbours": {"Mo": "12 Pt (8 at 2.75 and 4 at 2.81 Å) [cuboctahedron]", "Pt1": "8 Pt at 2.75 Å and 4 Mo at 2.81 Å [cuboctahedron]", "Pt2": "4 In at 2.81 Å and 8 Pt at 2.88 Å [cuboctahedron]", "Pt3": "2 Mo at 2.75 Å, 8 Pt (2 at 2.75, 4 at 2.81 and 2 at 2.88 Å) and 2 In at 2.88 Å [cuboctahedron]", "In": "12 Pt (4 at 2.81 and 8 at 2.88 Å) [cuboctahedron]"}, "shortest_distances_of_other_pairs_Å": {"Mo–Mo": 3.97, "In–In": 3.97, "Mo–In": 4.0}, "lowest_mixture_of_other_formulas": [{"formula": "Pt3In", "space_group": "Pm-3m", "share_of_atoms": 0.5, "formation_energy_eV_per_atom": -0.433, "structure_is_from": "the Materials Project"}, {"formula": "MoPt4", "space_group": "I4/m", "share_of_atoms": 0.312, "formation_energy_eV_per_atom": -0.279, "structure_is_by_analogy": true}, {"formula": "MoPt2", "space_group": "Immm", "share_of_atoms": 0.188, "formation_energy_eV_per_atom": -0.387, "structure_is_from": "the Materials Project"}], "energy_above_that_mixture_meV_per_atom": 20}, "notes_on_the_results": {"notes": ["The magnetic order is undecided, since the lowest states are too close to rank with confidence."]}, "run_times": {"relaxation_and_ground_state": ["The learned potential PET-MAD, first guess at the structure, which DFT may not use (8 atoms): 10 s on 4 vCPUs (Intel Xeon).", "Our DFT code, r²SCAN single point, 7 runs (8 atoms): from 10 s (64 k-points, spin-polarised) to 30 s (810 k-points, spin-polarised) on 4 vCPUs (AMD EPYC), summing to 1.9 min.", "Our DFT code, r²SCAN single point, 9 runs (spin-polarised): from 10 s (16 atoms, 196 k-points, light settings) to 1.9 min (32 atoms, 256 k-points) on 16 vCPUs (AMD EPYC), summing to 4.3 min.", "Our DFT code, r²SCAN relaxation, 4 runs (spin-polarised, 4 steps): from 11 s (8 atoms, 294 k-points) to 75 s (32 atoms, 80 k-points) on 16 vCPUs (AMD EPYC), summing to 2.0 min.", "Our DFT code, r²SCAN single point with band energies (8 atoms, 1,024 k-points, bands at 178 k-points, spin-polarised): 21 s on 16 vCPUs (AMD EPYC).", "Our DFT code, r²SCAN single point with density of states (8 atoms, 144 k-points, 1,152-point k-mesh for the density of states, spin-polarised): 17 s on 16 vCPUs (AMD EPYC).", "Our DFT code, r²SCAN+SOC single point with density of states (8 atoms, 144 k-points, 1,152-point k-mesh for the density of states): 21 s on 16 vCPUs (AMD EPYC).", "Together these used 2.1 vCPU-hours."]}}